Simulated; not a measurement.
{"step": "SiF3N(CH3)2* → N(CH3)2* + SiF3*", "face": "ZrSi₂(021)", "about": "Part of a network of reactions for the thermal atomic layer deposition of ZrSi2 on itself. The slab was cut from the crystal at rev-vdW-DF2's lattice (a = 3.698, b = 14.789, c = 3.674 Å), and is 8.9 Å thick, with its lowest 56% of atoms held and Si outermost. In rev-vdW-DF2 it had the lowest surface energy, by only 2.8%, of 36 endings of 9 low-index faces that aren't polar, each in its smallest cell, at chemical potentials midway between those of the film's equilibria with its two neighbouring solids. In rev-vdW-DF2's tests of this slab with Cl, CO and an adatom, a finer k-mesh than the energies' moved an energy of adsorption by up to 0.02 eV (1.3%), a wider cell (where the site was the same) by 0.03 eV (2.3%), and more held layers by 0.10 eV (7.1%), where the percentages are of those energies' mean size. By rev-vdW-DF2's static energies this ending would take up more Si even at the film's Si-poor limit, so a lone fragment here binds to a face that would probably be partly covered.", "method": "Plane-wave PAW DFT in our DFT code. rev-vdW-DF2 made the structures and vibrations, from starts that learned potentials proposed, and r²SCAN+rVV10, optB88-vdW and RPBE are single points on those structures. optB88-vdW is close kin to rev-vdW-DF2, so their agreement shows little, and RPBE has no dispersion, so it binds large fragments too weakly. A star marks what is adsorbed. Each fragment is alone in its cell on a clean face, where a film that grows is crowded and rough. Energies are electronic, with no zero-point energy unless they say so. The slab is Zr18Si36, with its lowest 30 atoms held, in a cell of 0.92 nm² by 27.5 Å, with a dipole correction. Its k-mesh is 2×2 shifted for structures and 3×3 for energies, which are extrapolated from a Gaussian smearing of 0.2 eV. Each energy had a search for lower electronic states. rev-vdW-DF2's also tested for a magnet, and the other methods have spin only where it found one. Wavenumbers are with the slab held still, so by the reduced mass the stretch of a bond to one of its atoms is too low, by up to about half where that atom is much the lighter. Reactants and products are each at their lowest found, and apart, from runs that aren't among those timed here. For a metal complex that any cycle doses, a whole silane, H2, O2, O3 and N2O, that is only among the forms in which it lands from the gas. Free molecules and solids were relaxed in rev-vdW-DF2 too, in cells and meshes of their own, and each method has one cutoff for them and the slab. Atoms count as bonded within 1.22 times the sum of their covalent radii plus 0.1 Å, and hollows of different stacking aren't told apart.", "search": "The learned potential PET-MAD began 18 scans and 40 guesses with the bonds half made, and refined the lowest, which it also tried at 24 other places. Another learned potential climbed from 32 copies of the lowest tops. DFT tried 4 of the lowest paths, and a lower one may exist. Moves between sites and conformers are taken to be faster than the step. One calculator jumped between all these structures, which is the likely cause of any warning on its trajectory's energy.", "known_errors": ["Against 15 barriers of small molecules on Ru, Rh, Ir and NiAl, derived from measurements (three are those of functionals that match molecular beams, one of them RPBE), the mean absolute error was 0.41 eV (46% of the mean size) in rev-vdW-DF2, 0.50 (55%) in r²SCAN+rVV10, 0.35 (39%) in optB88-vdW and 0.16 (18%) in RPBE. On average rev-vdW-DF2 put the 7 from the gas 0.56 eV (77%) too low, the 5 splittings on the surface 0.29 eV (31%) too low and the 3 recombinations 0.28 eV (22%) too high. In rev-vdW-DF2, 29 differences between them of over 0.2 eV (0.87 on average) were 58% off, and 86% had the right sign. So rev-vdW-DF2 missed our pass mark (0.2 eV and 25%, with differences under 50% off and 85% right in sign). RPBE met it. Trends between faces are barely tested. No measured case had a halogen, a precursor or a large ligand, or was on Mo or a silicide.", "A random 162 steps were searched again on PET-MAD alone, about three times as hard and from another seed. In rev-vdW-DF2 its top was over 0.1 eV lower (about 14% of a typical barrier) in 24, and that much higher in 11. Only 10 of the lower ones were converged saddles that lead to the products, and those were at most 0.5 eV lower.", "As a test of the program alone, VASP made r²SCAN+rVV10 single points on the same structures for 1099 steps of smaller fragments without spin. Its barriers differed from our DFT code's by a mean 0.004 eV (0.6% of their mean size), and by at most 0.03."], "outcome": "The top is a saddle that was converged on DFT's forces, with a negative curvature along its mode. DFT relaxations from its two sides gave the structures before and after it. Those could stop at 0.05 eV/Å, so either may be a shelf and no true minimum. It's the highest point of a path of several stages, not all of which DFT followed. The reactants are still whole on both sides of this saddle, so it only changes how they're bound. A further search went on from there towards the products, and its top lies 0.43 eV lower in rev-vdW-DF2.", "top_above_the_reactants_eV": {"rev-vdW-DF2": 0.49, "r²SCAN+rVV10": 0.42, "optB88-vdW": 0.57, "RPBE": 1.03, "range": "0.61 eV, 97% of their mean size (0.15 eV without RPBE)"}, "top_above_the_free_molecule_eV": {"rev-vdW-DF2": -0.01, "r²SCAN+rVV10": -0.11, "optB88-vdW": -0.04, "RPBE": 1.24, "range": "1.35 eV, 386% of their mean size (0.10 eV without RPBE)", "signs": "differ, but only by RPBE's"}, "reaction_energy_eV": {"rev-vdW-DF2": -1.18, "r²SCAN+rVV10": -1.27, "optB88-vdW": -1.08, "RPBE": -0.67, "range": "0.60 eV, 57% of their mean size (0.19 eV without RPBE)", "signs": "agree"}, "rates": {"about": "By transition-state theory, at kT/h over the highest in free energy of the top and the two sides, with no tunnelling, diffusion or count of equivalent paths. Where two fragments meet, a constant is per site, and is to be multiplied by both coverages. The adsorbate's atoms vibrate harmonically on a rigid slab, with imaginary modes and those under 50 cm⁻¹ raised to that, which understates the entropy of what is loosely bound.", "°C": [200, 300, 400], "forward": {"rev-vdW-DF2_zero_point_change_to_the_top_eV": -0.01, "rev-vdW-DF2_prefactor_over_the_top_at_300_°C_per_s": "8.9e+10", "log10_rate_constant_per_s": {"rev-vdW-DF2": [5.9, 6.7, 7.3], "r²SCAN+rVV10": [6.5, 7.3, 7.8], "optB88-vdW": [5.0, 6.0, 6.7], "RPBE": [0.0, 1.9, 3.3], "range": [6.5, 5.4, 4.5], "range_without_RPBE": [1.5, 1.3, 1.1]}}, "backward": {"rev-vdW-DF2_zero_point_change_to_the_top_eV": 0.01, "rev-vdW-DF2_prefactor_over_the_top_at_300_°C_per_s": "1.8e+12", "log10_rate_constant_per_s": {"rev-vdW-DF2": [-5.6, -2.5, -0.3], "r²SCAN+rVV10": [-5.9, -2.8, -0.5], "optB88-vdW": [-5.5, -2.4, -0.2], "RPBE": [-6.0, -2.9, -0.6], "range": [0.5, 0.5, 0.4], "range_without_RPBE": [0.4, 0.4, 0.3]}}, "from_the_gas": {"about": "Of an ideal gas that is trapped at every collision, and then either leaves or takes this step, on 15 sites a nm².", "collisions_per_site_and_s_at_10_Pa": [7100.0, 6500.0, 6000.0], "log10_chance_per_collision": {"rev-vdW-DF2": [-6.1, -6.0, -5.8], "r²SCAN+rVV10": [-5.0, -5.1, -5.1], "optB88-vdW": [-5.8, -5.7, -5.6], "RPBE": [-19.5, -17.0, -15.3], "range": [14.5, 11.9, 10.2], "range_without_RPBE": [1.1, 0.9, 0.7]}}}, "in_rev-vdW-DF2": {"apart": {"SiF3N(CH3)2*": "no bond to the slab", "N(CH3)2*": "N to 1 Si and 1 Zr", "SiF3*": "F to 1 Zr; Si to 1 Si and 1 Zr"}, "along_the_path": {"before": {"eV_against_the_top_on_the_structures_mesh": -0.51, "parting_N5–Si10_Å": 1.68, "bonded": "no bond to the slab"}, "top": {"eV_against_the_top_on_the_structures_mesh": 0.0, "parting_N5–Si10_Å": 1.84, "bonded": "N to 1 Si"}, "after": {"eV_against_the_top_on_the_structures_mesh": -0.71, "parting_N5–Si10_Å": 1.93, "bonded": "H to 1 Zr; N to 1 Si; Si to 1 Si; F to 1 Zr (×2)"}}, "at_the_top": {"bonds_to_the_slab_Å": {"N5–Si(s)": [2.05]}, "own_bonds_Å": {"C1–N5": 1.5, "N5–C6": 1.51, "N5–Si10": 1.84, "Si10–F11": 1.61, "Si10–F12": 1.6, "Si10–F13": 1.61}, "bader_charge_e": -0.31, "bader_charges_e": {"C1": 0.22, "N5": -1.48, "C6": 0.24, "Si10": 3.09, "F11": -0.89, "F12": -0.88, "F13": -0.84}, "work_function_eV": {"clean": 4.95, "with_it": 4.36}, "largest_move_of_a_slab_atom_Å": 0.19, "wavenumbers_cm-1": "90i 28 62 74 112 120 149 187 220 242 261 282 311 357 390 395 470 586 741 810 840 938 968 1074 1081 1147 1192 1365 1399 1419 1430 1440 1472 2831 2930 2959 3003 3015 3044", "structure_Å": "C1 0.00 0.00 1.78; H2 0.55 0.87 1.39; H3 -0.16 0.12 2.86; H4 -1.01 -0.08 1.32; N5 0.79 -1.24 1.49; C6 2.10 -1.13 2.23; H7 2.65 -0.27 1.84; H8 1.90 -1.00 3.30; H9 2.69 -2.04 2.07; Si10 -0.13 -2.69 2.15; F11 -1.72 -2.49 1.98; F12 0.80 -3.98 2.19; F13 -0.07 -2.31 3.72; Si(s) 1.20 -1.25 -0.53"}}, "notes": ["SiF3N(CH3)2* is taken as it lands from the gas, with no full bond from its Si to the slab. A form with one may be much lower, and may be the one in which it lands on another face.", "In RPBE the reactant lies above the free molecule at this structure, so that method's rates here mean little."], "run_times": ["a search for a fragment's poses with the learned potential PET-MAD (67 atoms): 498 s on 16 vCPUs (Intel Xeon).", "a search for a step's saddles with the learned potential PET-MAD, 2 runs (67 atoms): 577 to 1,318 s each on 16 vCPUs (AMD EPYC, Intel Xeon).", "rev-vdW-DF2 search for a saddle and its ends in our DFT code, with the learned potential PET-MAD choosing the steps, 3 runs (67 atoms): 339 to 792 s each on 16 vCPUs (AMD EPYC, Intel Xeon).", "rev-vdW-DF2 relaxation of a slab in our DFT code (54 atoms): 18 s on 16 vCPUs (AMD EPYC).", "rev-vdW-DF2 single point on a slab in our DFT code, with a search for lower electronic states, 3 runs (54 to 67 atoms): 10 to 330 s each on 16 vCPUs (AMD EPYC, Intel Xeon).", "r²SCAN+rVV10 single point on a slab in our DFT code, with a search for lower electronic states, 2 runs (54 to 67 atoms): 67 to 227 s each on 16 vCPUs (AMD EPYC, Intel Xeon).", "optB88-vdW single point on a slab in our DFT code, with a search for lower electronic states, 2 runs (54 to 67 atoms): 25 to 75 s each on 16 vCPUs (AMD EPYC, Intel Xeon).", "RPBE single point on a slab in our DFT code, with a search for lower electronic states, 2 runs (54 to 67 atoms): 25 to 42 s each on 16 vCPUs (AMD EPYC, Intel Xeon).", "searches for saddles and their ends with a learned potential, and not DFT (67 atoms): 27 s on one shared H100.", "rev-vdW-DF2 force constants of an adsorbate by finite differences in our DFT code, 3 runs (67 atoms): 291 to 377 s each on 16 vCPUs (AMD EPYC, Intel Xeon)."]}